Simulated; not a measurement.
{"formula": "MgFePd2", "space_group": "P4/mmm", "property": "magnetocrystalline anisotropy and orbital moments", "method": {"name": "r²SCAN with spin–orbit coupling, in the projected form, by second variation, summed by tetrahedra", "program": "dft", "known_error": "On 20 ferromagnetic metals in our tests, given their measured structures and orders, it had the measured easy direction for 16 and the anisotropy constant within a factor of two for 10, but another order can reverse its sign. r²SCAN has no unique form for spins that can tilt. On 60 random magnets with small cells, in the DFT code but with smearing, older PAW data and coarser k-meshes, the spin–orbit part in its multicollinear form, which we trust less, differed from the projected form's by a median of 21%, and had the other sign for 6. In the projected form, second variation came within 10% of self-consistent runs for 56 of the 58 of those that had both."}, "notes": ["The anisotropy is for 0 K, and includes the dipolar energy. We haven't tested the orbital moments against measurements.", "The remaining notes are on the crystal's structure and ground state.", "r²SCAN puts the magnetic metals Cr, Fe and Co too low in energy beside many of their compounds, so one that has been made can seem unstable, most of all where that element is among its competing phases.", "r²SCAN can give a metal moments that are too large, or that the real one lacks, and can choose the wrong order."], "caution": "The crystal's structure or ground state is in some doubt; see the notes after the results.", "structure": {"cell": {"a": 2.965, "c": 6.784}, "sites": [["Mg", "1a", 0, 0, 0], ["Fe", "1b", 0, 0, 0.5], ["Pd", "2h", 0.5, 0.5, 0.2678]], "relaxed_in": "r²SCAN", "starting_structure": "a calculated one from the Alexandria database"}, "values": {"anisotropy_constant_MJ_per_m3": -0.77, "anisotropy_energy_meV_per_magnetic_atom": -0.28, "easy_plane_at_right_angles_to": "c", "direction_is_clear_of_the_k_point_error": true, "orbital_moments_μB": {"spins along c": {"Fe": 0.051, "Pd": 0.024}, "spins along a": {"Fe": 0.047, "Pd": 0.023}}}, "ground_state": {"method": "r²SCAN", "program": "dft", "energy_above_hull_meV_per_atom": 65, "magnetic_order": "antiferromagnetic", "kind_of_order_is_decided_in_this_method": false}, "notes_on_the_results": {"notes": ["In the calculated order, spins are parallel out to 6.63 Å, and opposed in all of the Fe–Fe pairs at 6.78 Å and in all at 7.40 Å. The real crystal's pattern can be another.", "Spin–orbit coupling is added to the collinear state by second variation. In r²SCAN the spin moments within atomic spheres are Fe ±3.40, Pd ±0.21 μB.", "The spins lie in the plane at right angles to c. Along c they cost 0.285 meV per magnetic atom more, so K = −0.77 MJ/m³, to within about 0.03 from the k-points and how they are summed.", "In meV per magnetic atom, the energy along a less that along c is made of −0.097 from spin–orbit coupling in second variation with smearing, −0.019 from removing the smearing and −0.170 from the dipolar fields between the atoms (without a sample's shape). Half the change in each element's spin–orbit energy is Mg +0.001, Fe +0.082, Pd −0.176. That splits what two elements cause together equally between them, and would add up to the first part if second order were exact.", "Orbital moments are means over a site's atoms, projected on orthogonalised (Löwdin) atomic orbitals, in second variation, and positive where parallel to the atom's spin.", "The dipolar part is summed over the spin density of the run without spin–orbit coupling. It leaves out each atom's field on itself, taking an atom to be all the points that lie nearest to it. With touching spheres as the atoms, it would be −0.169 meV per magnetic atom, in place of −0.170.", "In its projected form, r²SCAN sees the spin density only along the direction that is being tested, so a tilt of the spins away from that direction has no exchange field.", "The finest k-mesh has 4,056 points. The directions' energies are summed on it by tetrahedra, which have no smearing but converge more slowly with the k-mesh. The density, the spin and orbital moments and the elements' shares have a Gaussian smearing of 0.1 eV. The PAW data and the cutoff, of 561 eV, are the defaults of the DFT code.", "The remaining notes are on the crystal's structure and ground state.", "The magnetic order is undecided, since the lowest states are too close to rank with confidence."]}, "run_times": {"this_property": ["r²SCAN single point (8 atoms, 507 k-points, spin-polarised): 13 s on 4 vCPUs (Intel Xeon).", "NumPy and SciPy, dipolar sum over the spin density: 2 s on 4 vCPUs (Intel Xeon).", "r²SCAN single point with force-theorem magnetic anisotropy, continued from the converged state (8 atoms, 507 k-points, 4,056-point k-mesh for the non-self-consistent bands, spin-polarised): 4.6 min on 4 vCPUs (Intel Xeon).", "Together these used 19 vCPU-minutes."]}}